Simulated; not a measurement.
{"formula": "Cs2Hg3F8", "space_group": "C2/m", "property": "orbital make-up of the electronic states", "method": {"name": "r²SCAN, with Löwdin's projections of the states", "program": "our DFT code", "known_error": "In our tests on 61 crystals, our DFT code and VASP agreed within 0.05 eV on a centre and 1 point on a share nine times in ten, but another choice of orbitals often changes a share by 10 to 60% of itself, and typically moves a centre by 0.1 eV, or by 0.3 for an early metal's d and 0.7 for a metal's p."}, "notes": ["Our DFT code projects the states on free atoms' orbitals, made orthogonal by Löwdin's method, and our own script averages over energy, so counts and shares are approximate.", "A shell's centre is the mean energy of the middle 80% of its filled states, over all its element's atoms, and its marks are the means around their 10% and 90% points. Its count includes its share of the bonds, so a formally empty shell has one too.", "What a shell has below the lowest energy that is counted, as in the 2s bands of N, O and F, is left out, so its count can be short.", "Energies are from the valence-band top, and states are counted down to −12 eV, or −17 for Cs 5p and Hg 5d. A shell may have gaps between its marks, so its centre is a mean and needn't be a level. Weight in a distant band can pull a mark far out, and the centre too.", "The shares of the highest filled and the lowest empty state are means over any states that are degenerate with them. Those within 0.3 eV can differ, since a flatter band nearby can outweigh that state.", "The empty d shell of Cs isn't projected on, so the other atoms' shares take in part of that weight.", "These states are calculated without spin–orbit coupling, which would split Cs 5p and Hg 5d.", "The remaining notes are on the crystal's structure and ground state.", "The gap of a halide in r²SCAN is typically 25 to 35% too narrow, by our tests.", "With spin–orbit coupling a gap in r²SCAN is usually too narrow, so it needn't be nearer the real one than the gap without."], "caution": "Some of these results are doubtful; see the notes after them.", "structure": {"cell": {"a": 13.706, "b": 7.27, "c": 6.132, "beta": 109.76}, "sites": [["Cs", "4i", 0.281, 0, 0.828], ["Hg", "2a", 0, 0, 0], ["Hg", "4h", 0, 0.2567, 0.5], ["F", "4i", 0.089, 0, 0.408], ["F", "4i", 0.3923, 0, 0.4919], ["F", "8j", 0.0942, 0.2105, 0.881]], "relaxed_in": "r²SCAN", "starting_structure": "a calculated one from the Alexandria database"}, "values": {"filled_shells": {"Cs 5p": {"electrons_per_atom": 6.0, "centre_eV": -5.48, "lower_mark_eV": -5.8, "upper_mark_eV": -4.2}, "Hg 5d": {"electrons_per_atom": 9.9, "centre_eV": -3.83, "lower_mark_eV": -5.0, "upper_mark_eV": -1.0}, "F 2p": {"electrons_per_atom": 5.7, "centre_eV": -2.2, "lower_mark_eV": -4.6, "upper_mark_eV": -0.6}}, "shares_within_0.3_eV_of_the_valence_band_top_percent": {"F 2p": 66, "Hg 5d": 33, "the rest": 1}, "shares_within_0.3_eV_of_the_conduction_band_bottom_percent": {"F 2p": 19, "Hg 5d": 1, "the rest": 80}, "shares_of_the_highest_filled_state_percent": {"F 2p": 66, "Hg 5d": 33, "the rest": 1}, "shares_of_the_lowest_empty_state_percent": {"F 2p": 17, "Hg 5d": 1, "the rest": 82}}, "ground_state": {"method": "r²SCAN", "program": "our DFT code", "energy_above_hull_meV_per_atom": 51, "magnetic_order": "none"}, "notes_on_the_results": {"notes": ["The highest energy at which Cs 5p holds most of the states is −5.37 eV, and the next band begins 0.15 eV above that.", "The rest of the states lies in shells that aren't named, such as most elements' outer s, or in no orbital, as between the atoms. At the conduction-band bottom it is so large that the named shells are a poor description. Most metals' empty p shells aren't projected on, so their neighbours' counts and shares take in part of that weight."]}, "run_times": {"this_property": ["Our DFT code, r²SCAN single point with density of states (13 atoms, 80 k-points, 810-point k-mesh for the density of states): 44 s on 16 vCPUs (Intel Xeon)."]}}